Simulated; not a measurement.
{"formula": "CoNiPt14", "space_group": "Amm2", "property": "magnetic ground state among collinear orders", "method": {"name": "r²SCAN", "program": "dft", "known_error": "On metals of V to Ni other than oxides and halides in our tests, it told rightly whether a magnet has a net moment or is an antiferromagnet in 82 of 96, made strong magnets' net moments 14% too large on average, and gave moments to 13 of 22 that have no magnetic order. Its competing phases and elements may have used any of our builds. Put on one zero, their energies agreed within 0.13 meV per atom in nine of ten, but about one magnetic run in fifty ended in another state."}, "notes": ["The moments are spins alone, and a site's is that within a sphere whose radius is about 0.4 of its atom's shortest bond.", "A label such as Pt1 counts that element's sites, in the structure's order.", "The values with spin–orbit coupling rest on a further run, with no atom moved and the spins started along c. All the others leave it out.", "Moments that are too large can reverse the polarisation's sign, as they do in iron.", "r²SCAN puts the magnetic metals Cr, Fe and Co too low in energy beside many of their compounds, so one that has been made can seem unstable, most of all where that element is among its competing phases.", "In our tests r²SCAN made most magnetic metals' net moments too large, a few by over half. A weak moment can be several times too large, and even a large one may not be real."], "caution": "Some of these results are doubtful; see the notes after them.", "structure": {"cell": {"a": 9.123, "b": 5.501, "c": 9.532}, "sites": [["Co", "2a", 0, 0, 0], ["Ni", "2a", 0, 0, 0.5061], ["Pt", "2b", 0.5, 0, 0.3299], ["Pt", "2b", 0.5, 0, 0.8311], ["Pt", "4c", 0.2445, 0, 0.1658], ["Pt", "4c", 0.2454, 0, 0.6657], ["Pt", "4d", 0, 0.2497, 0.748], ["Pt", "4e", 0.5, 0.2502, 0.0799], ["Pt", "8f", 0.2381, 0.2497, 0.9184]], "relaxed_in": "r²SCAN", "starting_structure": "a calculated one from the Alexandria database"}, "values": {"magnetic_order": "ferromagnetic", "kind_of_order_is_decided_in_this_method": true, "net_moment_μB_per_formula_unit": 7.85, "magnetisation_T": 0.38, "site_moments_μB": {"Co": 2.36, "Ni": 1.16, "Pt1": 0.28, "Pt2": 0.32, "Pt3": 0.35, "Pt4": 0.31, "Pt5": 0.38, "Pt6": 0.29, "Pt7": 0.34}, "spin_polarisation_at_fermi_level_percent": -18, "with_spin_orbit": {"sizes_of_spin_moments_μB": {"Co": 2.33, "Ni": 1.11, "Pt": {"from": 0.17, "to": 0.3}}, "net_spin_moment_μB_per_formula_unit": 6.33}, "without_it_on_the_same_k_points": {"sizes_of_spin_moments_μB": {"Co": 2.35, "Ni": 1.15, "Pt": {"from": 0.26, "to": 0.37}}, "net_spin_moment_μB_per_formula_unit": 7.51}, "list_of_orders": [{"order": "parallel spins", "energy_meV_per_magnetic_atom": 0}, {"order": "parallel spins with another filling of the orbitals", "energy_meV_per_magnetic_atom": 9.4}, {"order": "spins opposed in none of the Co–Ni pairs at 2.76 Å, none at 4.70 Å and half of the Co–Co pairs at 9.10 Å", "energy_meV_per_magnetic_atom": 18.5}, {"order": "spins opposed in all of the Co–Ni pairs at 2.76 Å, none at 4.70 Å and none of the Co–Co pairs at 9.10 Å", "energy_meV_per_magnetic_atom": 56}, {"order": "Co opposed to Ni (spins opposed in all of the Co–Ni pairs at 2.76 Å, all at 4.70 Å and none of the Co–Co pairs at 9.10 Å)", "energy_meV_per_magnetic_atom": 91}]}, "ground_state": {"method": "r²SCAN", "program": "dft", "energy_above_hull_meV_per_atom": 53}, "notes_on_the_results": {"notes": ["By their coarse meshes of k-points, the list's energies can be several meV off.", "The polarisation is averaged over about 0.1 eV, and is negative since it favours the minority spin.", "This is the lowest state found from 15 collinear starts. The list's distances and energies, per Co or Ni atom, are from rougher runs with fewer k-points, on the structure relaxed from parallel spins. With the two compared states relaxed and with the full k-points, the best other state of short period (spins opposed in none of the Co–Ni pairs at 2.76 Å, all at 4.70 Å and none of Co–Co at 9.10 Å) lies 25 meV per Co or Ni atom higher. An order that turns over less often, as with two layers up and two down, or unevenly, as with one spin in four, lies closer to parallel spins, at +10.4 meV per Co or Ni atom with the full k-points, but isn't counted as the best other state. The list leaves out further states, from +30 up."]}}